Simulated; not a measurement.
{"formula": "Sr3Au2Zn", "space_group": "Pnma", "property": "electric field gradients and quadrupole couplings", "method": {"name": "r²SCAN", "program": "dft", "known_error": "These runs use's own PAW data, which differ from the ground state's."}, "notes": ["The gradients are for atoms at rest. Vzz is the tensor's principal value of largest size. A coupling is the size of eQVzz/h, for the isotope's tabulated quadrupole moment Q (Stone, IAEA, INDC(NDS)-0833, 2021). A site's number counts its element's sites in the structure's order.", "Spin–orbit coupling is left out, which can move the gradients at and beside Au. In our tests it moved some heavy elements' by next to nothing, and Bi's in Bi₂Se₃ by over half."], "caution": "Some of these results are doubtful; see the notes after them.", "values": {"sites": {"Sr1": {"Vzz_1e21_V_per_m2": 2.7, "asymmetry": 0.66, "isotope": "87Sr", "quadrupole_coupling_size_MHz": 19.9, "highest_NQR_line_MHz": 3.2}, "Sr2": {"Vzz_1e21_V_per_m2": 3.11, "asymmetry": 0.99, "isotope": "87Sr", "quadrupole_coupling_size_MHz": 22.9, "highest_NQR_line_MHz": 3.5}, "Sr3": {"Vzz_1e21_V_per_m2": 4.1, "asymmetry": 0.57, "isotope": "87Sr", "quadrupole_coupling_size_MHz": 30.2, "highest_NQR_line_MHz": 4.9}, "Au1": {"Vzz_1e21_V_per_m2": -14.9, "asymmetry": 0.35, "Vzz_axis": "towards a neighbouring Zn", "isotope": "197Au", "quadrupole_coupling_size_MHz": 197, "highest_NQR_line_MHz": 100}, "Au2": {"Vzz_1e21_V_per_m2": 14.1, "asymmetry": 0.64, "Vzz_axis": "at 85° to its shortest bond (to Zn)", "isotope": "197Au", "quadrupole_coupling_size_MHz": 186, "highest_NQR_line_MHz": 99.3}, "Zn": {"Vzz_1e21_V_per_m2": 4.63, "asymmetry": 0.11, "isotope": "67Zn", "quadrupole_coupling_size_MHz": 13.7, "highest_NQR_line_MHz": 4.09}}}, "structure": {"cell": {"a": 12.565, "b": 4.469, "c": 12.977}, "sites": [["Sr", "4c", 0.0574, 0.25, 0.1221], ["Sr", "4c", 0.2035, 0.25, 0.8057], ["Sr", "4c", 0.3771, 0.25, 0.0591], ["Au", "4c", 0.3038, 0.25, 0.4841], ["Au", "4c", 0.4731, 0.25, 0.8152], ["Zn", "4c", 0.1243, 0.25, 0.3656]], "relaxed_in": "r²SCAN", "starting_structure": "a calculated one from the Alexandria database"}, "ground_state": {"method": "r²SCAN", "program": "dft", "energy_above_hull_meV_per_atom": 4, "magnetic_order": "none"}, "notes_on_the_results": {"notes": ["By Löwdin's projections in the DFT code, Au1's d orbitals hold 9.71 electrons, and dxy + dx²−y² − (dxz + dyz)/2 − dz² is 0.00, with z along the axis of Vzz; Au2's d orbitals hold 9.71 electrons, and dxy + dx²−y² − (dxz + dyz)/2 − dz² is −0.01, with z along the axis of Vzz. These counts move charge from anions to cations, so they compare only between sites with like neighbours, and to about 0.03 electron. A positive imbalance makes Vzz more positive, but uneven p orbitals, which aren't counted, often outweigh it.", "The gradient at Au1 and Au2 is less sure than the known error says. Those of linear gold(I) were 11 to 38% too small, and those of square-planar gold(III) up to 1.9 mm/s off, most of all where the measured one is near zero.", "At Sr1, Sr2, Sr3 and Zn, a coarser mesh of k-points may change the gradient by up to a quarter, or by 0.04 × 10²¹ V/m² where it is small.", "Where the asymmetry is near 1, Vzz's sign and axis say little."]}, "run_times": {"this_property": ["r²SCAN single point with electric field gradients (24 atoms, 264 k-points): 3.5 min on 16 vCPUs (Intel Xeon).", "r²SCAN single point with electric field gradients on a coarser k-mesh as a check (24 atoms, 126 k-points): 6.0 min on 4 vCPUs (Intel Xeon).", "r²SCAN single point (24 atoms, 126 k-points): 30 s on 16 vCPUs (AMD EPYC).", "Together these used 87 vCPU-minutes."]}}